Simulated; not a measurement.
{"formula": "CaFeOSe", "space_group": "Pnma", "property": "effective masses", "method": {"name": "r²SCAN without spin–orbit coupling or phonons, as the bare bands' conductivity masses, averaged over each edge's carriers at 300 K", "program": "The DFT code and BoltzTraP2 26.3.1", "known_error": "We have no test on magnets or on bands as narrow as its electrons' and holes', whose masses depend strongly on the functional, and whose real carriers often hop as small polarons."}, "notes": ["A carrier's mass is the harmonic mean over directions.", "The distance to the next band is the least at one k-point, among the states within 0.1 eV of the edge.", "The moments are held in their order, which a real crystal may have lost at 300 K. Another order, even of nearly the same energy, can halve or double a heavy mass.", "Values are capped at 50 mₑ. A heavier mass is only rough, and the interpolation's noise can make it far too light.", "Coordinates of k are in the reciprocal axes of the conventional cell.", "The remaining notes are on the crystal's structure and ground state.", "r²SCAN can choose the wrong magnetic order, or give one to a crystal that really has none.", "r²SCAN puts the magnetic metals Cr, Fe and Co too low in energy beside many of their compounds, so this crystal's energy above the hull may be too high."], "caution": "Some of these results are doubtful; see the notes after them.", "values": {"electron_mass_mₑ": 3.8, "electron_masses_by_direction_mₑ": {"along a": 2.5, "along b": 3.7, "along c": 7.9}, "electron_density_of_states_mass_mₑ": 5.2, "effective_density_of_conduction_states_at_300_K_per_cm3": 3e+20, "conduction_bottom_at": "zone-boundary point k = (0, 0.5, 0.5)", "distance_to_the_next_conduction_band_of_its_spin_eV": 0.0, "hole_mass_mₑ": 35, "hole_masses_by_direction_mₑ": {"along b": 14, "along c": "over 50", "along a": "over 50"}, "hole_density_of_states_mass_mₑ": 28, "effective_density_of_valence_states_at_300_K_per_cm3": 3.7e+21, "valence_top_at": "zone-boundary point k = (0.5, 0.5, 0.5)", "distance_to_the_next_valence_band_of_its_spin_eV": 0.0}, "structure": {"cell": {"a": 5.897, "b": 3.91, "c": 13.034}, "sites": [["Ca", "4c", 0.2467, 0.25, 0.0818], ["Fe", "4c", 0.1137, 0.25, 0.7928], ["O", "4c", 0.2995, 0.25, 0.6751], ["Se", "4c", 0.2432, 0.25, 0.4029]], "relaxed_in": "r²SCAN", "starting_structure": "a calculated one from the Materials Project"}, "ground_state": {"method": "r²SCAN", "program": "dft", "energy_above_hull_meV_per_atom": 45, "magnetic_order": "antiferromagnetic"}, "notes_on_the_results": {"notes": ["Two bands of one spin meet at the conduction bottom.", "The valence band comes within 0.02 eV of its top at the zone-boundary point k = (0, 0.5, 0.5) too.", "Holes, whose edge lies at the zone-boundary point k = (0.5, 0.5, 0.5): 13.5 mₑ along b, 120 along c and 390 along a, with a harmonic mean of 35.1. Their band comes within 0.02 eV of that edge at the zone-boundary point k = (0, 0.5, 0.5), where the gap counts as direct. Their density-of-states mass, with all bands and valleys, is 28.1 mₑ. Two bands of one spin meet at the edge.", "HSE06 puts the conduction bottom at Γ, so the electrons' masses may differ from these.", "HSE06 puts the valence top near k = (0.43, 0.05, 0), so the holes' masses may differ from these.", "The gap of these bands, 1.35 eV, is well under HSE06's, 3.05, but HSE06 can overstate the gaps of such compounds, so either may be the nearer.", "The remaining notes are on the crystal's structure and ground state.", "Without a U, the gap in r²SCAN of a compound with moments on an open d shell can be several times too narrow."]}, "run_times": {"this_property": ["r²SCAN single point with band energies, 7 runs (16 atoms, 140 k-points, spin-polarised): from 23 s (bands at 4 k-points) to 2.2 min (bands at 320 k-points) on 16 vCPUs (AMD EPYC), summing to 8.0 min.", "BoltzTraP2, band interpolation and Boltzmann transport (16 atoms, 16 bands, 345 irreducible k-points): 32 s on 4 vCPUs (AMD EPYC).", "Together these used 2.2 vCPU-hours."]}}